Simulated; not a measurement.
{"material": "Rh on CdTe(001)", "family": "semiconductors under one contact", "design": {"semiconductor": "CdTe", "face": "(001)", "contact": "Rh"}, "name": "Rh on CdTe(001)", "semiconductor": "CdTe", "semiconductor_face": "(001)", "contact": "Rh", "contact_structure": "fcc", "contact_space_group": "Fm-3m", "spin": "none, so any magnetic order is left out", "terminating_element": null, "segregated_element": null, "method": "Periodic cells of alternating semiconductor and contact, each with two interfaces and its own orientation of the contact, which takes the strain. The learned potential PET-MAD chose each cell's endings and arrangement. Our DFT code then relaxed all but the semiconductor's middle in r²SCAN (PAW, 480 eV). A barrier joins r²SCAN's Fermi level to the bulk's HSE06 band edges through the electrostatic potential in that middle, with spin–orbit coupling in the valence edge. It and the interface energy are means of the cell's two interfaces. The interface energy is against the bulk semiconductor and the strained contact, whose strain energy is the learned potential's, at the chemical potentials given, which are in the middle of any range that is left free, and against the pure element for any added atoms. That with no reservoir has each cell at the potentials that favour it least, of those that the two crystals allow. A relaxation has settled once its forces are under 0.12 eV/Å and the next step promises under 0.03 eV, or once they are under 0.35 eV/Å and two steps have gained under 0.03 eV.", "check_against_measurements": {"summary": "The calculated electron barriers were compared with 84 published values, for cleanly laid metals and a few silicides on 16 semiconductors, and their difference between two semiconductors under one contact was 0.42 eV off (root mean square), or 0.38 eV without two partly finished cases. Diamond, SiC, GaN and ZnO were then set aside, as their barriers had been 0.6 to 1.2 eV off in separate checks of changing the contact, and on the other eleven it was 0.30 eV off, against 0.58 eV for predicting none, with barriers that were 0.16 eV too low on average, and nearly 0.4 eV on ZnS, ZnTe and CdTe. The difference between two contacts on one III–V crystal was worse than predicting none, and so was that between two nitrides or other such compounds on Si or Ge. On Ge, counting a later comparison, six of the seven contacts that were calculated under 0.35 eV measure 0.49 to 0.60. The ordered alloys, InAs, GaSb, AlSb, AlP, BP, BAs, BeTe, CdSe, the polar faces of CdS, compound contacts on any of these but Si and Ge, hole barriers, interface energies and the effect of changing the face are unchecked.", "properties": {"electron barrier": {"bar": "missed, with an error in a change of 0.42 eV, against a bar of 0.40 and 1.50 for predicting no change, once two partly finished cases are counted", "least_change_taken_as_resolved": "0.45 eV"}}, "failed": {"a barrier's change between two contacts on one III–V crystal": "an error in a change of 0.22 eV, against a bar of 0.40 and 0.17 for predicting no change", "a barrier's change between two nitrides or other such compounds on Si or Ge": "an error in a change of 0.36 eV, against a bar of 0.40 and 0.26 for predicting no change"}}, "notes": ["with one cell, the barrier is that of the arrangement found, and another search could give a different one", "every interface is clean and at 0 K; the search lets the outer 3 to 4 Å of each crystal mix, which for a reactive metal can take up most or all of the contact, as that may be only 11 Å thick", "the search is short and can miss the lowest arrangement, and the barriers have no image lowering or band bending", "the k-mesh is shifted to leave out the zone's centre, so states at a band's very edge aren't sampled; a negative barrier means that the Fermi level lies in the band, and its size is rough", "VASP supplied the band edges' small steps from the k-mesh to the true extrema, and the spin–orbit shift"], "caution": "Some of these results are doubtful; see the notes after them.", "electron_barrier_eV": 0.38, "hole_barrier_eV": 0.86, "hse06_band_gap_eV": 1.24, "interface_energy_J_per_m2": 0.75, "interface_energy_with_no_reservoir_J_per_m2": 0.96, "values_are": "means over the cells", "cells_without_a_result": 0, "barrier_standard_error_eV": 0.21, "barrier_standard_error_is": "from the difference between a cell's two interfaces", "chemical_potentials_against_the_elements_eV": {"Cd": -0.57, "Te": -0.57, "Rh": 0.0}, "cells": [{"contact_face": "(311)", "contact_strains_percent": [4.1, -1.3], "area_angstrom2": 86.1, "formula": "Cd28Rh80Te32", "electron_barrier_eV": 0.38, "hole_barrier_eV": 0.86, "interface_energy_J_per_m2": 0.75, "rough_electron_barriers_at_the_semiconductors_upper_and_lower_faces_from_the_field_in_its_middle_eV": [0.17, 0.59], "k_mesh": [4, 4, 1], "largest_force_eV_per_angstrom": 0.058, "relaxation_settled": true, "thickest_mixed_layer_angstrom": 0.2, "contact_atoms": 80, "contact_atoms_over_3.6_angstrom_from_the_semiconductors": 49, "structure_from_the_learned_potential": {"lattice_angstrom": [[-9.278, 0.0, 0.0], [-4.639, -9.278, 0.0], [2.386, -2.494, 36.521]], "species": ["Rh", "Rh", "Rh", "Rh", "Rh", "Rh", "Rh", "Rh", "Rh", "Rh", "Rh", "Rh", "Rh", "Rh", "Rh", "Rh", "Rh", "Rh", "Rh", "Rh", "Rh", "Rh", "Te", "Te", "Te", "Te", "Cd", "Cd", "Cd", "Cd", "Te", "Te", "Te", "Te", "Cd", "Cd", "Cd", "Cd", "Te", "Te", "Te", "Te", "Cd", "Cd", "Cd", "Cd", "Te", "Te", "Te", "Te", "Cd", "Cd", "Cd", "Cd", "Te", "Te", "Te", "Te", "Cd", "Cd", "Cd", "Cd", "Te", "Te", "Te", "Te", "Cd", "Cd", "Cd", "Cd", "Te", "Te", "Te", "Te", "Cd", "Cd", "Cd", "Cd", "Te", "Rh", "Rh", "Te", "Te", "Te", "Rh", "Rh", "Rh", "Rh", "Rh", "Rh", "Rh", "Rh", "Rh", "Rh", "Rh", "Rh", "Rh", "Rh", "Rh", "Rh", "Rh", "Rh", "Rh", "Rh", "Rh", "Rh", "Rh", "Rh", "Rh", "Rh", "Rh", "Rh", "Rh", "Rh", "Rh", "Rh", "Rh", "Rh", "Rh", "Rh", "Rh", "Rh", "Rh", "Rh", "Rh", "Rh", "Rh", "Rh", "Rh", "Rh", "Rh", "Rh", "Rh", "Rh", "Rh", "Rh", "Rh", "Rh", "Rh", "Rh"], "cartesian_positions_angstrom": [[-9.845, -1.838, -14.934], [-9.828, -7.115, -14.914], [-5.173, -8.459, -14.913], [-5.21, -3.131, -14.901], [-9.85, -4.476, -14.91], [-5.203, -5.798, -14.898], [-5.192, -0.476, -14.879], [-7.264, -7.123, -13.896], [-2.688, -3.16, -13.849], [-11.977, -5.803, -13.846], [-2.642, -0.481, -13.798], [-7.255, -4.481, -13.778], [-7.312, -1.78, -13.766], [-11.938, -8.467, -13.755], [-9.419, -0.517, -12.682], [-9.324, -3.157, -12.645], [-4.721, -4.484, -12.631], [-4.72, -1.781, -12.614], [-4.84, -7.15, -12.6], [-9.346, -8.42, -12.597], [-9.262, -5.768, -12.583], [-11.466, -4.509, -11.622], [-6.748, -3.109, -11.555], [-11.518, -7.163, -11.499], [-2.212, -1.869, -11.486], [-7.321, -7.108, -11.349], [-4.769, -0.269, -10.097], [-13.867, -9.07, -10.079], [-4.229, -4.701, -9.849], [-9.413, -4.642, -9.867], [-9.204, -2.228, -8.286], [-9.343, -7.066, -8.242], [-4.604, -2.358, -8.163], [-4.688, -6.962, -8.155], [-6.956, -2.318, -6.553], [-2.214, -2.305, -6.58], [-7.07, -6.962, -6.558], [-11.604, -6.965, -6.55], [-6.959, 0.0, -4.92], [-2.32, 0.0, -4.92], [-6.959, -4.639, -4.92], [-11.598, -4.639, -4.92], [-4.639, -4.639, -3.28], [-9.278, -4.639, -3.28], [0.0, 0.0, -3.28], [-4.639, 0.0, -3.28], [-4.639, -2.32, -1.64], [-9.278, -2.32, -1.64], [-4.639, -6.959, -1.64], [-9.278, -6.959, -1.64], [-11.598, -6.959, 0.0], [-6.959, -6.959, 0.0], [-6.959, -2.32, 0.0], [-2.32, -2.32, 0.0], [-11.598, -4.639, 1.64], [-6.959, -4.639, 1.64], [-6.959, 0.0, 1.64], [-2.32, 0.0, 1.64], [-9.278, -9.278, 3.28], [-4.639, -9.278, 3.28], [-4.639, -4.639, 3.28], [-9.278, -4.639, 3.28], [-9.278, -6.959, 4.92], [-4.639, -6.959, 4.92], [-4.639, -2.32, 4.92], [-9.278, -2.32, 4.92], [-2.318, -2.35, 6.542], [-6.957, -2.297, 6.541], [-11.609, -6.963, 6.626], [-6.94, -6.963, 6.478], [-7.019, -9.258, 8.108], [-7.016, -4.666, 8.107], [-6.962, -0.051, 8.307], [-2.322, -4.597, 8.307], [-0.18, -0.172, 9.909], [-4.818, -4.473, 9.912], [-9.174, -5.127, 9.95], [-9.176, -8.799, 9.951], [-6.516, -6.968, 11.205], [-7.016, -0.311, 11.216], [-2.374, -4.34, 11.216], [-7.132, -2.909, 11.407], [-2.494, -1.743, 11.404], [-11.675, -6.965, 11.412], [-9.014, -6.967, 12.215], [-9.251, -1.638, 12.463], [-4.597, -8.298, 12.478], [-4.61, -3.016, 12.465], [-4.597, -5.634, 12.482], [-9.188, -4.299, 12.539], [-4.551, -0.355, 12.541], [-11.264, -8.309, 13.639], [-11.26, -5.625, 13.636], [-1.994, -3.024, 13.645], [-6.631, -1.631, 13.646], [-6.688, -4.331, 13.67], [-2.047, -0.322, 13.667], [-6.648, -6.964, 13.745], [-8.755, -8.281, 14.738], [-8.757, -5.651, 14.736], [-4.114, -4.319, 14.769], [-8.755, -0.332, 14.766], [-8.735, -2.976, 14.778], [-4.1, -6.965, 14.79], [-4.095, -1.678, 14.78], [-6.207, -8.291, 15.95], [-10.862, -6.967, 15.885], [-6.205, -5.634, 15.953], [-1.573, -1.665, 15.898], [-6.205, -0.335, 15.94], [-10.846, -4.321, 15.935], [-6.212, -2.988, 15.9], [-3.689, -0.335, 17.034], [-12.957, -8.294, 17.036], [-8.336, -6.966, 17.026], [-3.683, -2.991, 17.051], [-8.322, -1.661, 17.043], [-3.675, -5.635, 17.039], [-8.328, -4.318, 17.033], [-5.789, -1.679, 18.163], [-1.142, -0.336, 18.186], [-10.416, -8.299, 18.198], [-5.77, -4.323, 18.211], [-10.43, -2.978, 18.161], [-5.773, -6.958, 18.206], [-10.416, -5.634, 18.196], [-7.874, -2.991, 19.335], [-3.236, -1.661, 19.347], [-7.872, -0.341, 19.341], [-7.882, -5.641, 19.319], [-3.233, -4.31, 19.349], [-7.877, -8.285, 19.342], [-12.511, -6.966, 19.346], [-9.991, -4.307, 20.456], [-5.346, -2.984, 20.454], [-9.996, -1.672, 20.431], [-10.001, -6.969, 20.433], [-5.341, -5.637, 20.481], [-5.337, -0.348, 20.463], [-5.359, -8.282, 20.442]]}, "structure_relaxed_in_r2scan": {"lattice_angstrom": [[-9.278, 0.0, 0.0], [-4.639, -9.278, 0.0], [2.4, -2.498, 36.507]], "species": ["Rh", "Rh", "Rh", "Rh", "Rh", "Rh", "Rh", "Rh", "Rh", "Rh", "Rh", "Rh", "Rh", "Rh", "Rh", "Rh", "Rh", "Rh", "Rh", "Rh", "Rh", "Rh", "Te", "Te", "Te", "Te", "Cd", "Cd", "Cd", "Cd", "Te", "Te", "Te", "Te", "Cd", "Cd", "Cd", "Cd", "Te", "Te", "Te", "Te", "Cd", "Cd", "Cd", "Cd", "Te", "Te", "Te", "Te", "Cd", "Cd", "Cd", "Cd", "Te", "Te", "Te", "Te", "Cd", "Cd", "Cd", "Cd", "Te", "Te", "Te", "Te", "Cd", "Cd", "Cd", "Cd", "Te", "Te", "Te", "Te", "Cd", "Cd", "Cd", "Cd", "Te", "Rh", "Rh", "Te", "Te", "Te", "Rh", "Rh", "Rh", "Rh", "Rh", "Rh", "Rh", "Rh", "Rh", "Rh", "Rh", "Rh", "Rh", "Rh", "Rh", "Rh", "Rh", "Rh", "Rh", "Rh", "Rh", "Rh", "Rh", "Rh", "Rh", "Rh", "Rh", "Rh", "Rh", "Rh", "Rh", "Rh", "Rh", "Rh", "Rh", "Rh", "Rh", "Rh", "Rh", "Rh", "Rh", "Rh", "Rh", "Rh", "Rh", "Rh", "Rh", "Rh", "Rh", "Rh", "Rh", "Rh", "Rh", "Rh", "Rh", "Rh"], "cartesian_positions_angstrom": [[-9.836, -1.83, -14.904], [-9.842, -7.11, -14.908], [-5.184, -8.452, -14.914], [-5.212, -3.136, -14.896], [-9.849, -4.467, -14.912], [-5.201, -5.803, -14.902], [-5.198, -0.475, -14.896], [-7.259, -7.126, -13.897], [-2.694, -3.165, -13.841], [-11.989, -5.791, -13.851], [-2.652, -0.487, -13.828], [-7.266, -4.478, -13.815], [-7.285, -1.776, -13.787], [-11.958, -8.469, -13.775], [-9.438, -0.515, -12.67], [-9.302, -3.17, -12.627], [-4.737, -4.489, -12.608], [-4.715, -1.782, -12.619], [-4.854, -7.153, -12.593], [-9.355, -8.414, -12.602], [-9.25, -5.784, -12.602], [-11.458, -4.518, -11.624], [-6.759, -3.094, -11.579], [-11.538, -7.144, -11.534], [-2.189, -1.891, -11.516], [-7.321, -7.117, -11.36], [-4.758, -0.267, -10.12], [-13.852, -9.056, -10.094], [-4.235, -4.676, -9.862], [-9.414, -4.655, -9.873], [-9.199, -2.226, -8.286], [-9.34, -7.067, -8.222], [-4.606, -2.343, -8.163], [-4.688, -6.949, -8.163], [-6.96, -2.319, -6.562], [-2.213, -2.304, -6.593], [-7.062, -6.96, -6.565], [-11.612, -6.962, -6.557], [-6.959, 0.0, -4.92], [-2.32, 0.0, -4.92], [-6.959, -4.639, -4.92], [-11.598, -4.639, -4.92], [-4.639, -4.639, -3.28], [-9.278, -4.639, -3.28], [0.0, 0.0, -3.28], [-4.639, 0.0, -3.28], [-4.639, -2.32, -1.64], [-9.278, -2.32, -1.64], [-4.639, -6.959, -1.64], [-9.278, -6.959, -1.64], [-11.598, -6.959, 0.0], [-6.959, -6.959, 0.0], [-6.959, -2.32, 0.0], [-2.32, -2.32, 0.0], [-11.598, -4.639, 1.64], [-6.959, -4.639, 1.64], [-6.959, 0.0, 1.64], [-2.32, 0.0, 1.64], [-9.278, -9.278, 3.28], [-4.639, -9.278, 3.28], [-4.639, -4.639, 3.28], [-9.278, -4.639, 3.28], [-9.278, -6.959, 4.92], [-4.639, -6.959, 4.92], [-4.639, -2.32, 4.92], [-9.278, -2.32, 4.92], [-2.321, -2.352, 6.552], [-6.96, -2.294, 6.551], [-11.614, -6.962, 6.644], [-6.942, -6.962, 6.49], [-6.991, -9.264, 8.113], [-6.99, -4.66, 8.113], [-6.94, -0.052, 8.308], [-2.3, -4.594, 8.308], [-0.164, -0.189, 9.934], [-4.804, -4.464, 9.936], [-9.178, -5.171, 9.953], [-9.179, -8.761, 9.952], [-6.523, -6.967, 11.208], [-7.02, -0.325, 11.216], [-2.38, -4.349, 11.206], [-7.149, -2.917, 11.431], [-2.506, -1.748, 11.425], [-11.664, -6.971, 11.42], [-9.03, -6.967, 12.197], [-9.27, -1.619, 12.458], [-4.61, -8.283, 12.473], [-4.629, -3.024, 12.462], [-4.614, -5.641, 12.479], [-9.193, -4.288, 12.514], [-4.553, -0.36, 12.512], [-11.269, -8.307, 13.636], [-11.264, -5.619, 13.633], [-2.006, -3.026, 13.649], [-6.639, -1.619, 13.644], [-6.692, -4.326, 13.684], [-2.055, -0.321, 13.674], [-6.668, -6.96, 13.742], [-8.749, -8.285, 14.741], [-8.749, -5.648, 14.742], [-4.117, -4.321, 14.762], [-8.754, -0.337, 14.765], [-8.739, -2.989, 14.762], [-4.081, -6.968, 14.769], [-4.094, -1.664, 14.762], [-6.19, -8.288, 15.941], [-10.833, -6.966, 15.881], [-6.182, -5.636, 15.95], [-1.544, -1.666, 15.897], [-6.203, -0.338, 15.941], [-10.848, -4.322, 15.934], [-6.188, -2.983, 15.893], [-3.674, -0.341, 17.035], [-12.948, -8.293, 17.037], [-8.319, -6.97, 17.016], [-3.661, -2.991, 17.038], [-8.3, -1.666, 17.039], [-3.668, -5.643, 17.034], [-8.307, -4.318, 17.03], [-5.783, -1.674, 18.162], [-1.152, -0.34, 18.174], [-10.411, -8.297, 18.178], [-5.774, -4.32, 18.198], [-10.416, -2.986, 18.155], [-5.756, -6.96, 18.194], [-10.413, -5.636, 18.176], [-7.882, -2.998, 19.318], [-3.24, -1.657, 19.32], [-7.879, -0.342, 19.319], [-7.899, -5.642, 19.306], [-3.246, -4.312, 19.327], [-7.887, -8.287, 19.325], [-12.513, -6.964, 19.325], [-9.997, -4.31, 20.428], [-5.341, -2.985, 20.43], [-10.002, -1.672, 20.413], [-10.003, -6.969, 20.408], [-5.359, -5.637, 20.454], [-5.349, -0.35, 20.438], [-5.358, -8.289, 20.422]]}}], "notes_on_the_results": {"notes": ["in cell 1 the two interfaces together are rich in the semiconductor's anions, as the search could choose among a face's endings and add atoms; a real contact with fewer to draw on could have another barrier", "the search could add or remove atoms at the chemical potentials given, as if from a reservoir, and the interface energy includes what that gained; had the two crystals been their only source, with pure elements left over, the same cells would give 0.96 J/m², or less if those elements reacted in turn", "the calculated gap is 0.2 to 0.4 eV narrower than the measured one"]}, "run_times": ["structure search with the learned potential PET-MAD, 5 runs (137 to 179 atoms): 755 to 1,446 s each on 16 vCPUs (AMD EPYC, Intel Xeon).", "r²SCAN relaxation in our DFT code (140 atoms): 221 s on 16 vCPUs (AMD EPYC).", "r²SCAN single point in our DFT code (140 atoms): 954 s on 60 vCPUs (Intel Xeon)."]}